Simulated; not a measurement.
{"formula": "NbVGaC", "space_group": "P-6m2", "property": "orbital make-up of the electronic states", "method": {"name": "r²SCAN, with Löwdin's projections of the states", "program": "our DFT code", "known_error": "In our tests on 61 crystals, our DFT code and VASP agreed within 0.05 eV on a centre and 1 point on a share nine times in ten, but another choice of orbitals often changes a share by 10 to 60% of itself, and typically moves a centre by 0.1 eV, or by 0.3 for an early metal's d and 0.7 for a metal's p."}, "notes": ["Our DFT code projects the states on free atoms' orbitals, made orthogonal by Löwdin's method, and our own script averages over energy, so counts and shares are approximate.", "A shell's centre is the mean energy of the middle 80% of its filled states, over all its element's atoms, and its marks are the means around their 10% and 90% points. Its count includes its share of the bonds, so a formally empty shell has one too.", "Energies are from the Fermi level, and states are counted down to −17 eV. A shell may have gaps between its marks, so its centre is a mean and needn't be a level. Weight in a distant band can pull a mark far out, and the centre too.", "Densities of states are of both spins, and are converged to about 5%, except beside narrow peaks and in dips. Those at the Fermi level are averaged over about 0.1 eV, so beside a steep edge they take in its tail.", "The rest of the states lies in shells that aren't named, such as most elements' outer s, or in no orbital, as between the atoms. Most metals' empty p shells aren't projected on, so their neighbours' counts and shares take in part of that weight."], "caution": "The crystal's structure or ground state is in some doubt; see the notes after the results.", "values": {"filled_shells": {"Nb 4d": {"electrons_per_atom": 4.1, "centre_eV": -3.23, "lower_mark_eV": null, "upper_mark_eV": -0.8}, "V 3d": {"electrons_per_atom": 3.8, "centre_eV": -2.62, "lower_mark_eV": -6.3, "upper_mark_eV": -0.4}, "Ga 4s": {"electrons_per_atom": 1.1, "centre_eV": -6.48, "lower_mark_eV": -9.1, "upper_mark_eV": -3.3}, "Ga 4p": {"electrons_per_atom": 2.2, "centre_eV": -3.17, "lower_mark_eV": null, "upper_mark_eV": -1.3}, "C 2p": {"electrons_per_atom": 3.2, "centre_eV": -4.63, "lower_mark_eV": -6.0, "upper_mark_eV": -3.2}}, "states_at_the_fermi_level_per_eV_per_atom": 0.46, "mean_states_per_eV_per_atom_in_ranges_from_the_fermi_level": {"−1.5 to 0 eV": 0.4, "−0.3 to 0 eV": 0.51, "0 to 0.3 eV": 0.46, "0 to 1.5 eV": 0.67}, "shares_at_the_fermi_level_percent": {"V 3d": 61, "Nb 4d": 26, "Ga 4p": 7, "C 2p": 3, "the rest": 2}, "states_at_the_fermi_level_per_eV_per_atom_of_its_element": {"Nb 4d": 0.49, "V 3d": 1.13, "Ga 4s": 0.004, "Ga 4p": 0.14, "C 2p": 0.052}}, "structure": {"cell": {"a": 3.039, "c": 13.177}, "sites": [["Nb", "2g", 0, 0, 0.3317], ["V", "2h", "1/3", "2/3", 0.1561], ["Ga", "1a", 0, 0, 0], ["Ga", "1d", "1/3", "2/3", 0.5], ["C", "2i", "2/3", "1/3", 0.2335]], "relaxed_in": "r²SCAN", "starting_structure": "a calculated one from the Open Quantum Materials Database"}, "ground_state": {"method": "r²SCAN", "program": "our DFT code", "energy_above_hull_meV_per_atom": 31, "magnetic_order": "antiferromagnetic", "kind_of_order_is_decided_in_this_method": false}, "notes_on_the_results": {"notes": ["Part of Nb 4d lies far down, among the s bands, which pull its lower mark down to −8.0 eV, so that isn't given as a value.", "Part of Ga 4p lies far down, among the s bands, which pull its lower mark down to −7.7 eV, so that isn't given as a value.", "Within 1.5 eV of the Fermi level the density of states, per eV and atom and averaged over about 0.1 eV, is highest (0.89) at +0.95 eV. Within 1.5 eV of the Fermi level it is lowest (0.31) at −0.60 eV.", "The remaining notes are on the crystal's structure and ground state.", "The magnetic order is undecided, since the lowest states are too close to rank with confidence. Only some starts reach its moments, and DFT often gives such a metal moments that the real one lacks, so this one's may not be real."]}, "run_times": {"this_property": ["Our DFT code, r²SCAN single point with density of states (16 atoms, 12×12×12 k-mesh, 22×22×22 k-mesh for the density of states, spin-polarised): 14 min on 16 vCPUs (Intel Xeon)."]}}